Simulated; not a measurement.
{"material": "Pnma Cr₃C(001) on Cmcm CaAg(010)", "family": "joints between two conductors", "design": {"substrate": "CaAg", "film": "Cr3C", "fit": 1}, "method": "One abrupt interface between two stoichiometric slabs in vacuum, at 0 K, with the film strained to the substrate. Each crystal was relaxed beforehand in r²SCAN+rVV10 in VASP. The learned potential PET-MAD ranked its faces and endings, and with D3 chose the arrangement, and but for a ferromagnet set the film's thinning and inner displacements and each slab's far face, which DFT holds as they are. r²SCAN+rVV10 in our DFT code (PAW, 480 eV, dipole correction) relaxed up to 6 Å on each side of the interface, and the same atoms of each slab alone, for up to three pairs of endings. The values are those of the pair with the highest work of separation less what its two cuts cost in the potential.", "check_against_measurements": {"summary": "The works were compared with published values for 30 pairs. The 6 pairs of solid elements, whose values rest on estimated surface energies, were 0.27 J/m² off (root mean square), but the 24 of a metal on a carbide, nitride or boride, mostly measured as liquid drops and then raised by 28% (the median by which the solid metals' calculated surface energies exceed their liquids' measured surface tensions), were 1.3 J/m² too high on average, and their differences hardly beat predicting none (1.15 against 1.26 J/m²). The work functions of 41 faces, nearly all of elements, were 0.31 eV off, and 0.11 eV too low on average. Works between other compounds, and the distance, are unchecked. About a fifth of the library was added after this comparison: most of its magnets, ordered alloys and semimetals, every crystal of over 24 atoms, and those with Pr, Nd or a noble gas.", "properties": {"work of separation": {"bar": "missed, with an error in a change of 1.18 J/m², against a bar of 0.45 and 1.44 for predicting no change", "least_change_taken_as_resolved": "1.45 J/m²"}, "contact potential": {"bar": "missed, with an error in a change of 0.41 eV, against a bar of 0.30 and 0.82 for predicting no change", "least_change_taken_as_resolved": "0.45 eV"}}}, "known_limit": "Where a line on other endings gives only their values, their warnings weren't printed. Such an ending may have a field, charge in its bands, next to no gap or rearranged atoms, as about half of those in a test of junctions did.", "warnings": ["Nothing tests whether the two crystals would react, or whether this interface could be grown. Other faces, endings or oxygen contents can give very different values."], "caution": "Some of these results are doubtful; see the notes after them.", "substrate": {"formula": "CaAg", "space_group": "Cmcm", "lattice_lengths_A": [3.979, 11.276, 4.695], "face": "(010)", "cells_in_the_ending": 1, "outer_planes_before_relaxing": "Ca, Ag at 0.8 Å, Ag at 2.4 Å", "bare_work_function_eV": 2.78}, "film": {"formula": "Cr3C", "space_group": "Pnma", "lattice_lengths_A": [5.187, 6.558, 4.47], "face": "(001)", "cells_in_the_ending": 1, "outer_planes_before_relaxing": "C, Cr₃ at 0.4 Å, Cr₃ at 1.2 Å, C at 1.6 Å", "bare_work_function_eV": 4.65}, "fit": "4 cells of Cr₃C(001) on 7 of CaAg(010), with [100] along [10-2], in 130.8 Å² and 276 atoms; the film is strained by −0.6% and −3.2% in the plane and +3.0% along its normal", "values": {"work_of_separation_J_per_m2": 2.25, "shortest_distance_across_A": 2.45, "contact_potential_eV": 1.88}, "standard_errors": {}, "definitions": {"work_of_separation_J_per_m2": "The energy to part the interface into two relaxed slabs, with the film still strained.", "shortest_distance_across_A": "The shortest distance between an atom of the substrate and one of the film.", "contact_potential_eV": "The film's work function less the substrate's, on the bare faces that join."}, "search": ["the learned potential PET-MAD, with D3's dispersion, relaxed 30 placings of 3 pairs of endings, and has a work of separation of 2.43 J/m² for this one", "CaAg ends, before relaxing and in one cell of its face, in Ca, Ag at 0.8 Å, Ag at 2.4 Å", "Cr₃C ends, before relaxing and in one cell of its face, in C, Cr₃ at 0.4 Å, Cr₃ at 1.2 Å, C at 1.6 Å"], "other_endings": ["in the same DFT with Cr₃C ending in Cr₃, Cr₃ at 0.8 Å, C at 1.2 Å, C at 1.9 Å, which ranks 0.26 J/m² behind: contact potential +1.71 eV and work of separation 2.28 J/m²", "in the same DFT with Cr₃C ending in C, C at 0.6 Å, Cr₃ at 1.0 Å, Cr₃ at 1.8 Å, which ranks 0.44 J/m² behind: contact potential +2.24 eV and work of separation 2.09 J/m²"], "bonding": "shortest distance across 2.45 Å (C–Ca, the film's atom first); contacts within 1.17 times their covalent radii and 0.7 Å of both atoms' shortest: C–Ca 3.1 per nm² at 2.45–2.82 Å, Cr–Ag 13.0 per nm² at 2.59–3.32 Å, Cr–Ca 16.1 per nm² at 2.76–3.52 Å", "structure": {"cell_A": [[3.979, 9.391, 0.0], [-11.938, 4.695, 0.0], [0.0, 0.0, 43.2]], "symbols": "Ca Ag Ag Ca Ca Ag Ag Ca Ca Ag Ag Ca Ca Ag Ag Ca Ca Ag Ag Ca Ca Ag Ag Ca Ca Ag Ag Ca Ca Ag Ag Ca Ca Ag Ag Ca Ca Ag Ag Ca Ca Ag Ag Ca Ca Ag Ag Ca Ca Ag Ag Ca Ca Ag Ag Ca Ca Ag Ag Ca Ca Ag Ag Ca Ca Ag Ag Ca Ca Ag Ag Ca Ca Ag Ag Ca Ca Ag Ag Ca Ca Ag Ag Ca C Cr Cr Cr Cr Cr Cr C C Cr Cr Cr Cr Cr Cr C C Cr Cr Cr Cr Cr Cr C C Cr Cr Cr Cr Cr Cr C C Cr Cr Cr Cr Cr Cr C C Cr Cr Cr Cr Cr Cr C C Cr Cr Cr Cr Cr Cr C C Cr Cr Cr Cr Cr Cr C C Cr Cr Cr Cr Cr Cr C C Cr Cr Cr Cr Cr Cr C C Cr Cr Cr Cr Cr Cr C C Cr Cr Cr Cr Cr Cr C C Cr Cr Cr Cr Cr Cr C C Cr Cr Cr Cr Cr Cr C C Cr Cr Cr Cr Cr Cr C C Cr Cr Cr Cr Cr Cr C C Cr Cr Cr Cr Cr Cr C C Cr Cr Cr Cr Cr Cr C C Cr Cr Cr Cr Cr Cr C C Cr Cr Cr Cr Cr Cr C C Cr Cr Cr Cr Cr Cr C C Cr Cr Cr Cr Cr Cr C C Cr Cr Cr Cr Cr Cr C C Cr Cr Cr Cr Cr Cr C", "substrate_atoms": 84, "positions_from_the_learned_potential_A": [[-3.98, 5.87, 7.27], [-5.97, 8.22, 8.04], [-5.97, 5.87, 9.66], [-3.98, 8.22, 10.42], [-5.97, 5.87, 12.83], [-3.98, 8.22, 13.61], [-7.96, 5.87, 15.26], [-5.97, 8.22, 16.03], [-4.02, 5.93, 18.41], [-6.18, 8.2, 19.23], [-6.46, 5.13, 21.04], [-8.46, 7.66, 21.49], [-3.98, 10.57, 7.27], [-5.97, 12.91, 8.04], [-5.97, 10.56, 9.66], [-7.96, 3.52, 10.42], [-5.97, 10.56, 12.83], [-7.96, 3.52, 13.61], [-7.96, 10.56, 15.26], [-5.97, 12.91, 16.03], [-4.09, 10.46, 18.33], [-5.96, 12.71, 19.24], [-6.74, 10.15, 21.49], [-8.02, 13.11, 21.69], [0.0, 5.87, 7.27], [-1.99, 8.22, 8.04], [-1.99, 5.87, 9.66], [-0.0, 8.22, 10.42], [-1.99, 5.87, 12.83], [-0.0, 8.22, 13.61], [-3.98, 5.87, 15.26], [-1.99, 8.22, 16.03], [-0.0, 6.1, 18.46], [-2.06, 8.49, 19.18], [-1.93, 6.45, 20.96], [-4.73, 7.43, 21.75], [0.0, 10.57, 7.27], [-5.97, 3.52, 8.04], [-1.99, 10.56, 9.66], [-3.98, 3.52, 10.42], [-1.99, 10.56, 12.83], [-3.98, 3.52, 13.61], [-3.98, 10.56, 15.26], [-5.97, 3.52, 16.03], [0.12, 10.64, 18.47], [-5.97, 3.25, 19.16], [-1.18, 11.11, 21.44], [-4.05, 11.57, 21.66], [-7.96, 5.87, 7.27], [-9.95, 8.22, 8.04], [-9.95, 5.87, 9.66], [-7.96, 8.22, 10.42], [-9.95, 5.87, 12.83], [-7.96, 8.22, 13.61], [0.0, 1.17, 15.26], [-9.95, 8.22, 16.03], [-7.97, 5.71, 18.43], [-10.06, 8.39, 19.08], [-9.31, 4.98, 21.32], [0.02, 4.09, 21.59], [-7.96, 10.57, 7.27], [1.99, 8.22, 8.04], [1.99, 5.87, 9.66], [-7.96, 12.91, 10.42], [1.99, 5.87, 12.83], [-7.96, 12.91, 13.61], [0.0, 5.87, 15.26], [1.99, 8.22, 16.03], [-7.97, 10.57, 18.47], [2.1, 8.33, 19.19], [2.22, 5.99, 21.02], [0.09, 8.51, 21.51], [0.0, 1.18, 7.27], [-1.99, 3.52, 8.04], [-1.99, 1.17, 9.66], [-0.0, 3.52, 10.42], [-1.99, 1.17, 12.83], [-0.0, 3.52, 13.61], [0.0, 10.56, 15.26], [-1.99, 3.52, 16.03], [0.16, 1.18, 18.62], [-1.75, 3.62, 19.07], [-1.97, 1.49, 21.14], [-3.48, 4.1, 21.46], [-0.76, 8.04, 35.9], [3.32, 9.44, 35.93], [-1.45, 9.81, 35.83], [1.0, 8.81, 35.85], [-2.41, 7.46, 35.14], [0.01, 6.49, 35.13], [2.36, 7.23, 35.14], [0.21, 10.28, 34.73], [1.69, 5.59, 34.15], [-0.5, 8.61, 33.76], [-7.75, 13.05, 33.69], [1.92, 9.25, 33.69], [-8.74, 10.7, 32.84], [0.93, 6.9, 32.82], [-1.5, 6.26, 32.87], [2.68, 7.91, 32.38], [-0.83, 7.87, 31.87], [3.34, 9.52, 31.37], [-1.35, 9.77, 31.41], [0.91, 8.86, 31.4], [-2.37, 7.4, 30.55], [-0.07, 6.53, 30.53], [2.38, 7.17, 30.54], [0.18, 10.21, 30.09], [1.66, 5.58, 29.53], [-0.53, 8.62, 29.07], [-7.74, 13.08, 29.06], [1.91, 9.26, 29.08], [-8.76, 10.71, 28.21], [0.92, 6.93, 28.21], [-1.51, 6.27, 28.25], [2.66, 7.92, 27.75], [-0.85, 7.87, 27.23], [3.31, 9.54, 26.76], [-1.35, 9.79, 26.76], [0.9, 8.89, 26.77], [-2.35, 7.43, 25.9], [-0.1, 6.53, 25.93], [2.33, 7.17, 25.86], [0.14, 10.22, 25.41], [1.65, 5.49, 24.91], [-0.53, 8.55, 24.46], [-7.72, 13.01, 24.59], [1.81, 9.27, 24.46], [-8.69, 10.64, 23.65], [0.86, 6.87, 23.71], [-1.49, 6.31, 23.6], [2.59, 7.72, 23.74], [-6.73, 10.39, 35.9], [-2.65, 11.79, 35.93], [-7.42, 12.16, 35.83], [-4.97, 11.16, 35.85], [-8.38, 9.8, 35.14], [-5.96, 8.84, 35.13], [-3.61, 9.58, 35.14], [-5.76, 12.63, 34.73], [-4.28, 7.94, 34.15], [-6.47, 10.96, 33.76], [-1.78, 10.7, 33.69], [-4.05, 11.6, 33.69], [-2.77, 8.35, 32.84], [-5.04, 9.25, 32.82], [-7.47, 8.61, 32.87], [-3.29, 10.26, 32.38], [-6.8, 10.22, 31.87], [-2.63, 11.86, 31.37], [-7.32, 12.12, 31.41], [-5.06, 11.21, 31.4], [-8.33, 9.75, 30.55], [-6.04, 8.88, 30.53], [-3.59, 9.52, 30.54], [-5.79, 12.56, 30.09], [-4.31, 7.92, 29.53], [-6.5, 10.96, 29.07], [-1.77, 10.73, 29.06], [-4.06, 11.61, 29.08], [-2.78, 8.36, 28.2], [-5.04, 9.27, 28.21], [-7.47, 8.62, 28.25], [-3.3, 10.26, 27.74], [-6.81, 10.22, 27.25], [-2.61, 11.87, 26.75], [-7.33, 12.13, 26.79], [-5.06, 11.23, 26.79], [-8.31, 9.81, 25.93], [-6.03, 8.9, 25.95], [-3.6, 9.52, 25.86], [-5.82, 12.59, 25.54], [-4.3, 7.85, 24.86], [-6.5, 11.03, 24.36], [-1.74, 10.71, 24.44], [-4.16, 11.65, 24.58], [-2.64, 8.35, 23.71], [-5.14, 9.37, 23.8], [-7.38, 8.72, 23.78], [-3.38, 10.12, 23.69], [-2.75, 3.34, 35.9], [1.33, 4.75, 35.93], [-3.44, 5.12, 35.83], [-0.99, 4.12, 35.85], [-4.4, 2.76, 35.14], [-1.98, 1.79, 35.13], [0.37, 2.54, 35.14], [-1.78, 5.59, 34.73], [-0.3, 0.89, 34.15], [-2.49, 3.91, 33.76], [-9.74, 8.35, 33.69], [-0.07, 4.56, 33.69], [-10.73, 6.0, 32.84], [-1.06, 2.21, 32.82], [-3.49, 1.56, 32.87], [0.69, 3.22, 32.38], [-2.82, 3.18, 31.87], [1.35, 4.82, 31.37], [-3.34, 5.07, 31.41], [-1.08, 4.17, 31.4], [-4.36, 2.71, 30.55], [-2.06, 1.84, 30.53], [0.39, 2.47, 30.54], [-1.81, 5.52, 30.09], [-0.33, 0.88, 29.53], [-2.52, 3.92, 29.07], [-9.73, 8.38, 29.06], [-0.08, 4.56, 29.08], [-10.75, 6.02, 28.21], [-1.07, 2.23, 28.21], [-3.49, 1.57, 28.25], [0.67, 3.22, 27.75], [-2.83, 3.17, 27.24], [1.35, 4.83, 26.77], [-3.34, 5.08, 26.75], [-1.1, 4.19, 26.78], [-4.34, 2.74, 25.92], [-2.09, 1.84, 25.91], [0.35, 2.47, 25.86], [-1.85, 5.52, 25.42], [-0.37, 0.81, 24.89], [-2.5, 3.86, 24.42], [-9.68, 8.32, 24.5], [-0.16, 4.57, 24.56], [-10.65, 5.97, 23.71], [-1.15, 2.24, 23.69], [-3.48, 1.65, 23.62], [0.61, 3.03, 23.75], [-8.72, 5.69, 35.9], [-4.64, 7.1, 35.93], [-9.41, 7.46, 35.83], [-6.96, 6.47, 35.85], [-10.37, 5.11, 35.14], [-7.95, 4.14, 35.13], [-5.59, 4.89, 35.14], [-7.75, 7.93, 34.73], [-6.27, 3.24, 34.15], [-8.46, 6.26, 33.76], [-3.77, 6.0, 33.69], [-6.04, 6.91, 33.69], [-4.76, 3.66, 32.84], [-7.03, 4.56, 32.82], [-9.46, 3.91, 32.87], [-5.28, 5.57, 32.38], [-8.79, 5.53, 31.87], [-4.62, 7.17, 31.37], [-9.31, 7.42, 31.41], [-7.05, 6.51, 31.4], [-10.32, 5.06, 30.55], [-8.03, 4.18, 30.53], [-5.58, 4.82, 30.54], [-7.78, 7.87, 30.09], [-6.3, 3.23, 29.53], [-8.49, 6.27, 29.07], [-3.76, 6.03, 29.06], [-6.05, 6.91, 29.08], [-4.77, 3.67, 28.21], [-7.03, 4.58, 28.22], [-9.46, 3.92, 28.25], [-5.28, 5.57, 27.75], [-8.8, 5.54, 27.25], [-4.61, 7.18, 26.73], [-9.32, 7.45, 26.78], [-7.04, 6.54, 26.79], [-10.32, 5.12, 25.95], [-8.03, 4.22, 25.94], [-5.63, 4.84, 25.88], [-7.81, 7.87, 25.52], [-6.4, 3.21, 24.88], [-8.47, 6.25, 24.44], [-3.73, 5.95, 24.45], [-6.13, 6.94, 24.49], [-4.74, 3.63, 23.81], [-7.13, 4.66, 23.65], [-9.47, 4.0, 23.75], [-5.35, 5.44, 23.56]], "relaxed_positions_A": [[-3.98, 5.87, 7.27], [-5.97, 8.22, 8.04], [-5.97, 5.87, 9.66], [-3.98, 8.22, 10.42], [-5.97, 5.87, 12.83], [-3.98, 8.22, 13.61], [-7.96, 5.87, 15.26], [-5.97, 8.22, 16.03], [-4.0, 5.93, 18.43], [-6.17, 8.21, 19.2], [-6.41, 5.03, 21.1], [-8.4, 7.63, 21.47], [-3.98, 10.57, 7.27], [-5.97, 12.91, 8.04], [-5.97, 10.56, 9.66], [-7.96, 3.52, 10.42], [-5.97, 10.56, 12.83], [-7.96, 3.52, 13.61], [-7.96, 10.56, 15.26], [-5.97, 12.91, 16.03], [-4.12, 10.48, 18.3], [-5.95, 12.72, 19.28], [-6.77, 10.19, 21.57], [-8.06, 13.19, 21.68], [0.0, 5.87, 7.27], [-1.99, 8.22, 8.04], [-1.99, 5.87, 9.66], [-0.0, 8.22, 10.42], [-1.99, 5.87, 12.83], [0.0, 8.22, 13.61], [-3.98, 5.87, 15.26], [-1.99, 8.22, 16.03], [-0.0, 6.11, 18.51], [-2.1, 8.54, 19.25], [-1.9, 6.51, 21.05], [-4.74, 7.43, 21.73], [0.0, 10.57, 7.27], [-5.97, 3.52, 8.04], [-1.99, 10.56, 9.66], [-3.98, 3.52, 10.42], [-1.99, 10.56, 12.83], [-3.98, 3.52, 13.61], [-3.98, 10.56, 15.26], [-5.97, 3.52, 16.03], [0.13, 10.66, 18.49], [-5.97, 3.25, 19.14], [-1.13, 11.21, 21.46], [-4.01, 11.48, 21.63], [-7.96, 5.87, 7.27], [-9.95, 8.22, 8.04], [-9.95, 5.87, 9.66], [-7.96, 8.22, 10.42], [-9.95, 5.87, 12.83], [-7.96, 8.22, 13.61], [0.0, 1.17, 15.26], [-9.95, 8.22, 16.03], [-7.93, 5.69, 18.47], [-10.01, 8.39, 19.07], [-9.24, 4.94, 21.39], [0.12, 4.05, 21.56], [-7.96, 10.57, 7.27], [1.99, 8.22, 8.04], [1.99, 5.87, 9.66], [-7.96, 12.91, 10.42], [1.99, 5.87, 12.83], [-7.96, 12.91, 13.61], [0.0, 5.87, 15.26], [1.99, 8.22, 16.03], [-7.95, 10.59, 18.51], [2.09, 8.34, 19.2], [2.27, 6.0, 21.02], [0.09, 8.56, 21.53], [0.0, 1.18, 7.27], [-1.99, 3.52, 8.04], [-1.99, 1.17, 9.66], [-0.0, 3.52, 10.42], [-1.99, 1.17, 12.83], [0.0, 3.52, 13.61], [0.0, 10.56, 15.26], [-1.99, 3.52, 16.03], [0.18, 1.19, 18.63], [-1.69, 3.61, 19.07], [-1.98, 1.51, 21.14], [-3.38, 4.14, 21.47], [-0.78, 8.03, 35.9], [3.3, 9.44, 35.93], [-1.47, 9.8, 35.83], [0.98, 8.81, 35.85], [-2.43, 7.45, 35.13], [-0.01, 6.48, 35.12], [2.35, 7.23, 35.13], [0.19, 10.27, 34.73], [1.67, 5.58, 34.14], [-0.52, 8.6, 33.76], [-7.77, 13.04, 33.68], [1.9, 9.25, 33.68], [-8.76, 10.69, 32.84], [0.91, 6.9, 32.82], [-1.52, 6.25, 32.86], [2.66, 7.91, 32.37], [-0.85, 7.87, 31.87], [3.32, 9.51, 31.36], [-1.37, 9.76, 31.4], [0.89, 8.85, 31.4], [-2.38, 7.4, 30.55], [-0.09, 6.52, 30.53], [2.36, 7.16, 30.54], [0.16, 10.21, 30.08], [1.64, 5.57, 29.52], [-0.55, 8.61, 29.07], [-7.76, 13.07, 29.06], [1.89, 9.25, 29.08], [-8.77, 10.72, 28.24], [0.89, 6.94, 28.24], [-1.54, 6.24, 28.23], [2.63, 7.91, 27.76], [-0.86, 7.87, 27.23], [3.3, 9.55, 26.79], [-1.39, 9.78, 26.77], [0.9, 8.87, 26.78], [-2.4, 7.42, 25.94], [-0.09, 6.5, 25.98], [2.3, 7.17, 25.87], [0.13, 10.21, 25.43], [1.63, 5.47, 24.93], [-0.55, 8.49, 24.57], [-7.73, 12.99, 24.59], [1.82, 9.27, 24.48], [-8.68, 10.65, 23.69], [0.85, 6.87, 23.74], [-1.49, 6.3, 23.65], [2.58, 7.72, 23.73], [-6.75, 10.38, 35.9], [-2.67, 11.78, 35.93], [-7.44, 12.15, 35.83], [-4.99, 11.15, 35.85], [-8.4, 9.8, 35.13], [-5.98, 8.83, 35.12], [-3.62, 9.57, 35.13], [-5.78, 12.62, 34.73], [-4.3, 7.93, 34.14], [-6.49, 10.95, 33.76], [-1.8, 10.69, 33.68], [-4.07, 11.59, 33.68], [-2.79, 8.34, 32.84], [-5.06, 9.24, 32.82], [-7.48, 8.6, 32.86], [-3.31, 10.25, 32.37], [-6.82, 10.21, 31.87], [-2.65, 11.86, 31.36], [-7.34, 12.11, 31.4], [-5.07, 11.2, 31.4], [-8.35, 9.74, 30.55], [-6.06, 8.87, 30.53], [-3.61, 9.51, 30.54], [-5.81, 12.55, 30.08], [-4.33, 7.92, 29.52], [-6.52, 10.96, 29.07], [-1.79, 10.72, 29.06], [-4.07, 11.6, 29.08], [-2.79, 8.36, 28.23], [-5.06, 9.27, 28.24], [-7.51, 8.59, 28.23], [-3.32, 10.25, 27.76], [-6.82, 10.23, 27.23], [-2.62, 11.88, 26.79], [-7.37, 12.14, 26.82], [-5.05, 11.21, 26.83], [-8.38, 9.79, 25.99], [-6.03, 8.85, 26.0], [-3.61, 9.51, 25.86], [-5.83, 12.59, 25.6], [-4.34, 7.83, 24.88], [-6.54, 10.91, 24.6], [-1.76, 10.69, 24.46], [-4.16, 11.62, 24.59], [-2.66, 8.33, 23.72], [-5.17, 9.35, 23.79], [-7.41, 8.72, 23.81], [-3.4, 10.1, 23.71], [-2.77, 3.34, 35.9], [1.31, 4.74, 35.93], [-3.46, 5.11, 35.83], [-1.01, 4.11, 35.85], [-4.42, 2.75, 35.13], [-2.0, 1.79, 35.12], [0.36, 2.53, 35.13], [-1.8, 5.58, 34.73], [-0.32, 0.89, 34.14], [-2.51, 3.91, 33.76], [-9.76, 8.35, 33.68], [-0.09, 4.55, 33.68], [-10.75, 6.0, 32.84], [-1.08, 2.2, 32.82], [-3.51, 1.56, 32.86], [0.67, 3.21, 32.37], [-2.84, 3.17, 31.87], [1.33, 4.81, 31.36], [-3.36, 5.07, 31.4], [-1.1, 4.16, 31.4], [-4.37, 2.7, 30.55], [-2.08, 1.83, 30.53], [0.37, 2.47, 30.54], [-1.83, 5.51, 30.08], [-0.35, 0.87, 29.52], [-2.54, 3.91, 29.07], [-9.75, 8.38, 29.06], [-0.1, 4.56, 29.08], [-10.75, 6.02, 28.25], [-1.1, 2.24, 28.23], [-3.52, 1.54, 28.23], [0.65, 3.21, 27.76], [-2.85, 3.18, 27.23], [1.34, 4.83, 26.79], [-3.39, 5.08, 26.78], [-1.09, 4.17, 26.8], [-4.38, 2.72, 25.97], [-2.08, 1.81, 25.96], [0.33, 2.48, 25.87], [-1.87, 5.51, 25.47], [-0.37, 0.78, 24.91], [-2.56, 3.81, 24.55], [-9.7, 8.32, 24.49], [-0.18, 4.56, 24.56], [-10.67, 5.95, 23.72], [-1.17, 2.24, 23.73], [-3.48, 1.64, 23.63], [0.6, 3.03, 23.73], [-8.74, 5.68, 35.9], [-4.66, 7.09, 35.93], [-9.43, 7.46, 35.83], [-6.98, 6.46, 35.85], [-10.39, 5.1, 35.13], [-7.97, 4.13, 35.12], [-5.61, 4.88, 35.13], [-7.77, 7.93, 34.73], [-6.29, 3.23, 34.14], [-8.48, 6.25, 33.76], [-3.79, 6.0, 33.68], [-6.06, 6.9, 33.68], [-4.78, 3.65, 32.84], [-7.05, 4.55, 32.82], [-9.47, 3.9, 32.86], [-5.3, 5.56, 32.37], [-8.81, 5.52, 31.87], [-4.64, 7.16, 31.36], [-9.33, 7.41, 31.4], [-7.06, 6.51, 31.4], [-10.34, 5.05, 30.55], [-8.05, 4.18, 30.53], [-5.6, 4.81, 30.54], [-7.8, 7.86, 30.08], [-6.32, 3.22, 29.52], [-8.51, 6.26, 29.07], [-3.78, 6.03, 29.06], [-6.06, 6.9, 29.08], [-4.78, 3.67, 28.23], [-7.06, 4.58, 28.24], [-9.49, 3.89, 28.22], [-5.31, 5.56, 27.76], [-8.81, 5.54, 27.24], [-4.62, 7.17, 26.75], [-9.36, 7.43, 26.78], [-7.05, 6.51, 26.8], [-10.35, 5.11, 25.97], [-8.03, 4.19, 25.99], [-5.63, 4.83, 25.86], [-7.82, 7.87, 25.55], [-6.39, 3.16, 24.92], [-8.52, 6.19, 24.53], [-3.75, 5.96, 24.45], [-6.14, 6.91, 24.51], [-4.78, 3.61, 23.8], [-7.15, 4.62, 23.68], [-9.49, 3.95, 23.78], [-5.37, 5.41, 23.6]], "largest_force_eV_per_A": 0.055}, "notes_on_the_results": {"warnings": ["The interface has rearranged, moving an atom of Ca in CaAg by 1.4 Å. The work includes that, and another search could end elsewhere."]}, "run_times": ["structure search with the learned potential PET-MAD and D3 (276 atoms): 685 s on 16 vCPUs (Intel Xeon).", "r²SCAN+rVV10 relaxation of a slab in our DFT code, 6 runs (192 to 276 atoms): 362 to 2,547 s each on 16 vCPUs (AMD EPYC, Intel Xeon).", "r²SCAN+rVV10 single point of a slab in our DFT code, 3 runs (276 atoms): 593 to 657 s each on 60 vCPUs (AMD EPYC).", "r²SCAN+rVV10 relaxation of a slab in our DFT code (84 atoms): 145 s on 16 vCPUs (AMD EPYC).", "r²SCAN+rVV10 single point of a slab in our DFT code (84 atoms): 987 s on 16 vCPUs (AMD EPYC).", "r²SCAN+rVV10 single point of a slab in our DFT code, 3 runs (192 atoms): 185 to 418 s each on 16 vCPUs (AMD EPYC)."]}